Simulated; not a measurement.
{"series": "Ions by the loss of OEt from In(OEt)X, in the gas", "what_changes": "the ligand X", "about": "These values are gathered from the members' own records, and the series may have further members that aren't given here. A pair of members is compared in the methods that have both. The methods disagree on it if two put it in opposite orders, each by more than any stated margin, and it's otherwise too close to tell if one is within that margin. Signs are counted likewise. A percentage is null where the mean size is within the margin. Agreement between methods doesn't show that they're right.", "quantities": [{"quantity": "the threshold at 0 K of dissociative attachment, with the electron on what is lost, in eV", "methods_and_checks": ["A threshold is the least energy that an electron has to bring for the parts at rest, with no barrier or resonance calculated, and a negative one means that the step gives out energy. Single points in PySCF, in a triple-zeta basis with diffuse functions (quadruple zeta for CCSD(T)), on ωB97X-D3(BJ) structures, with a shared spin–orbit shift and, unless the value is vertical, zero-point energy. A member may never have been made. Each ion has the lowest form that any start reached. Other isomers weren't searched for, and may lie lower. Thresholds of attachment aren't checked against measurements."], "members": [{"member": "e⁻ + InH(OEt) → InH + OEt⁻ (X = H)", "ωB97M-V": 0.21, "PBE0-D3(BJ)": 0.27, "r²SCAN-D4": 0.37, "B2GP-PLYP-D3(BJ)": 0.24, "CCSD(T)": 0.18}, {"member": "e⁻ + InMe(OEt) → InMe + OEt⁻ (X = Me)", "ωB97M-V": 0.22, "PBE0-D3(BJ)": 0.28, "r²SCAN-D4": 0.38, "B2GP-PLYP-D3(BJ)": 0.24, "CCSD(T)": 0.2}, {"member": "e⁻ + InCl(OEt) → InCl + OEt⁻ (X = Cl)", "ωB97M-V": -0.56, "PBE0-D3(BJ)": -0.5, "r²SCAN-D4": -0.41, "B2GP-PLYP-D3(BJ)": -0.58, "CCSD(T)": -0.6}], "agreement": {"margin": 0.05, "all methods": {"on_each_member's_sign": {"agree": 3, "disagree": 0}, "on_each_pair's_order": {"agree": 2, "disagree": 0, "too_close_to_tell": 1}}, "PBE0-D3(BJ) against ωB97M-V": {"on_each_member's_sign": {"agree": 3, "disagree": 0}, "on_each_pair's_order": {"agree": 2, "disagree": 0, "too_close_to_tell": 1}, "mean_difference": 0.06, "mean_absolute_difference_as_percent_of_the_mean_size": 18.2, "mean_absolute_difference_in_changes_between_members_as_percent_of_their_mean_size": 0.0}, "r²SCAN-D4 against ωB97M-V": {"on_each_member's_sign": {"agree": 3, "disagree": 0}, "on_each_pair's_order": {"agree": 2, "disagree": 0, "too_close_to_tell": 1}, "mean_difference": 0.157, "mean_absolute_difference_as_percent_of_the_mean_size": 47.5, "mean_absolute_difference_in_changes_between_members_as_percent_of_their_mean_size": 1.3}, "B2GP-PLYP-D3(BJ) against ωB97M-V": {"on_each_member's_sign": {"agree": 3, "disagree": 0}, "on_each_pair's_order": {"agree": 2, "disagree": 0, "too_close_to_tell": 1}, "mean_difference": 0.01, "mean_absolute_difference_as_percent_of_the_mean_size": 7.1, "mean_absolute_difference_in_changes_between_members_as_percent_of_their_mean_size": 6.4}, "CCSD(T) against ωB97M-V": {"on_each_member's_sign": {"agree": 3, "disagree": 0}, "on_each_pair's_order": {"agree": 2, "disagree": 0, "too_close_to_tell": 1}, "mean_difference": -0.03, "mean_absolute_difference_as_percent_of_the_mean_size": 9.1, "mean_absolute_difference_in_changes_between_members_as_percent_of_their_mean_size": 2.6}}}, {"quantity": "the threshold at 0 K of dissociative ionisation, in eV", "methods_and_checks": ["A threshold is the least energy that an electron has to bring for the parts at rest, with no barrier or resonance calculated, and a negative one means that the step gives out energy. Single points in PySCF, in a triple-zeta basis with diffuse functions (quadruple zeta for CCSD(T)), on ωB97X-D3(BJ) structures, with a shared spin–orbit shift and, unless the value is vertical, zero-point energy. A member may never have been made. Each ion has the lowest form that any start reached. Other isomers weren't searched for, and may lie lower. The check that follows covers only the members that are marked as within it. On 16 measured thresholds of dissociative ionisation (of halomethanes, three hydrides and three carbonyls), ωB97M-V is off by a mean of 0.25 eV (2.1%), which passes the limit of 3% that was set beforehand, as do its trends."], "members": [{"member": "e⁻ + InH(OEt) → InH⁺ + OEt + 2 e⁻ (X = H)", "note": "OEt keeps 1 imaginary mode, of up to 64i cm⁻¹, which pushing the atoms that way didn't remove.", "ωB97M-V": 9.78, "PBE0-D3(BJ)": 9.65, "r²SCAN-D4": 9.75, "B2GP-PLYP-D3(BJ)": 9.79, "CCSD(T)": 9.87}, {"member": "e⁻ + InMe(OEt) → InMe⁺ + OEt + 2 e⁻ (X = Me)", "note": "OEt keeps 1 imaginary mode, of up to 64i cm⁻¹, which pushing the atoms that way didn't remove.", "ωB97M-V": 9.18, "PBE0-D3(BJ)": 9.03, "r²SCAN-D4": 9.13, "B2GP-PLYP-D3(BJ)": 9.16, "CCSD(T)": 9.28}], "agreement": {"margin": 0.05, "all methods": {"on_each_member's_sign": {"agree": 2, "disagree": 0}, "on_each_pair's_order": {"agree": 1, "disagree": 0}}, "PBE0-D3(BJ) against ωB97M-V": {"on_each_member's_sign": {"agree": 2, "disagree": 0}, "on_each_pair's_order": {"agree": 1, "disagree": 0}, "mean_difference": -0.14, "mean_absolute_difference_as_percent_of_the_mean_size": 1.5, "mean_absolute_difference_in_changes_between_members_as_percent_of_their_mean_size": 3.3}, "r²SCAN-D4 against ωB97M-V": {"on_each_member's_sign": {"agree": 2, "disagree": 0}, "on_each_pair's_order": {"agree": 1, "disagree": 0}, "mean_difference": -0.04, "mean_absolute_difference_as_percent_of_the_mean_size": 0.4, "mean_absolute_difference_in_changes_between_members_as_percent_of_their_mean_size": 3.3}, "B2GP-PLYP-D3(BJ) against ωB97M-V": {"on_each_member's_sign": {"agree": 2, "disagree": 0}, "on_each_pair's_order": {"agree": 1, "disagree": 0}, "mean_difference": -0.005, "mean_absolute_difference_as_percent_of_the_mean_size": 0.2, "mean_absolute_difference_in_changes_between_members_as_percent_of_their_mean_size": 5.0}, "CCSD(T) against ωB97M-V": {"on_each_member's_sign": {"agree": 2, "disagree": 0}, "on_each_pair's_order": {"agree": 1, "disagree": 0}, "mean_difference": 0.095, "mean_absolute_difference_as_percent_of_the_mean_size": 1.0, "mean_absolute_difference_in_changes_between_members_as_percent_of_their_mean_size": 1.7}}}, {"quantity": "the threshold at 0 K of dissociative attachment, with the electron on what remains, in eV", "methods_and_checks": ["A threshold is the least energy that an electron has to bring for the parts at rest, with no barrier or resonance calculated, and a negative one means that the step gives out energy. Single points in PySCF, in a triple-zeta basis with diffuse functions (quadruple zeta for CCSD(T)), on ωB97X-D3(BJ) structures, with a shared spin–orbit shift and, unless the value is vertical, zero-point energy. A member may never have been made. Each ion has the lowest form that any start reached. Other isomers weren't searched for, and may lie lower. Thresholds of attachment aren't checked against measurements."], "members": [{"member": "e⁻ + InH(OEt) → InH⁻ + OEt (X = H)", "note": "OEt keeps 1 imaginary mode, of up to 64i cm⁻¹, which pushing the atoms that way didn't remove.", "ωB97M-V": 1.49, "PBE0-D3(BJ)": 1.35, "r²SCAN-D4": 1.41, "B2GP-PLYP-D3(BJ)": 1.6, "CCSD(T)": 1.54}, {"member": "e⁻ + InMe(OEt) → InMe⁻ + OEt (X = Me)", "note": "OEt keeps 1 imaginary mode, of up to 64i cm⁻¹, which pushing the atoms that way didn't remove.", "ωB97M-V": 1.67, "PBE0-D3(BJ)": 1.52, "r²SCAN-D4": 1.58, "B2GP-PLYP-D3(BJ)": 1.73, "CCSD(T)": 1.71}], "agreement": {"margin": 0.05, "all methods": {"on_each_member's_sign": {"agree": 2, "disagree": 0}, "on_each_pair's_order": {"agree": 1, "disagree": 0}}, "PBE0-D3(BJ) against ωB97M-V": {"on_each_member's_sign": {"agree": 2, "disagree": 0}, "on_each_pair's_order": {"agree": 1, "disagree": 0}, "mean_difference": -0.145, "mean_absolute_difference_as_percent_of_the_mean_size": 9.2, "mean_absolute_difference_in_changes_between_members_as_percent_of_their_mean_size": 5.6}, "r²SCAN-D4 against ωB97M-V": {"on_each_member's_sign": {"agree": 2, "disagree": 0}, "on_each_pair's_order": {"agree": 1, "disagree": 0}, "mean_difference": -0.085, "mean_absolute_difference_as_percent_of_the_mean_size": 5.4, "mean_absolute_difference_in_changes_between_members_as_percent_of_their_mean_size": 5.6}, "B2GP-PLYP-D3(BJ) against ωB97M-V": {"on_each_member's_sign": {"agree": 2, "disagree": 0}, "on_each_pair's_order": {"agree": 1, "disagree": 0}, "mean_difference": 0.085, "mean_absolute_difference_as_percent_of_the_mean_size": 5.4, "mean_absolute_difference_in_changes_between_members_as_percent_of_their_mean_size": 27.8}, "CCSD(T) against ωB97M-V": {"on_each_member's_sign": {"agree": 2, "disagree": 0}, "on_each_pair's_order": {"agree": 1, "disagree": 0}, "mean_difference": 0.045, "mean_absolute_difference_as_percent_of_the_mean_size": 2.8, "mean_absolute_difference_in_changes_between_members_as_percent_of_their_mean_size": 5.6}}}]}